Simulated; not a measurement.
{"material": "amorphous Hf₀.₇Al₀.₃O₁.₈₅ on Si", "family": "amorphous insulators on silicon, germanium and other cubic channels", "design": {"channel": "Si", "host": "Hf", "guest": "Al", "share": 0.3, "nitrogen": 0}, "what": "one cell of amorphous Hf₀.₇Al₀.₃O₁.₈₅", "formula": "Al12Hf28O74", "method": "Quenched from the melt with the learned potential PET-MAD, which also gave the vibrations, and relaxed with its cell in r²SCAN (our DFT code). The gap with vibrations is from one snapshot, so its difference from the gap at rest is noisy. A gap is at Γ. It passes over one filled level for every 20 anions, and up to as many empty ones that are spread over fewer than ten atoms. The optical permittivity is from r²SCAN in VASP.", "check_against_measurements": {"summary": "This method failed its check, against internal photoemission from one group on 12 channels and photoemission from seven groups on silicon. Between channels, a change in the insulator's conduction edge over the channel's valence edge was 0.68 eV off (root mean square), where 0.5 was allowed and predicting no change gives 0.70. A change of insulator was 0.69 eV off for electrons, against 0.64, and 0.87 for holes, against 0.92. Without silica, both were about twice as far off as predicting no change. Against internal photoemission, the conduction edges of insulators other than silica lay 0.5 eV too low on silicon, on average, and 0.5 eV too high on germanium. Barriers for holes were 0.7 eV too high on average, and Al₂O₃'s and HfO₂'s on silicon 0.9 to 2.3 eV too high. Nine of the alloy channels weren't compared, SiGe among them. The channel's gap, which the barrier for electrons subtracts, is unchecked, as are the density, the permittivity and the bonds.", "properties": {}}, "caveats": ["By our own rule, a cell is partly crystallised if its cations' strongest Bragg peak is over half a perfect crystal's. Glassy ones have 0.15 to 0.4 of it, and some lie between.", "The hybrid's gaps of these glasses can miss those of real films by about 2 eV either way. Silica's is 9.9 eV against a measured 8.9 (Afanas'ev and Stesmans, 2000)."], "quench_ps": 13.8, "partly_crystallised": false, "density_g_cm3": 7.669, "optical_permittivity_zz": 3.78, "gap_ev": {"r2scan": 4.634, "hse06": 5.72, "dielectric_dependent_pbe0": 6.613, "dielectric_dependent_pbe0_with_vibrations": 6.47}, "cations": {"Al": {"anions_around": 4.417, "median_bond_angstrom": 1.786}, "Hf": {"anions_around": 6.464, "median_bond_angstrom": 2.116}}, "largest_force_left_ev_angstrom": 0.033, "structure_from_learned_potential": {"lattice_angstrom": [[11.24, 0.0, 0.0], [0.0, 11.24, 0.0], [0.0, 0.0, 11.24]], "sites_fractional": [["Hf", 0.3424, 0.5112, 0.5852], ["Al", 0.7046, 0.6798, 0.3556], ["Al", 0.3746, 0.3739, 0.1597], ["Al", 0.6074, 0.3258, 0.0662], ["Hf", 0.5341, 0.8938, 0.3337], ["O", 0.3777, 0.4923, 0.781], ["O", 0.0311, 0.5486, 0.8002], ["O", 0.6777, 0.6547, 0.1221], ["Hf", 0.9499, 0.0534, 0.4795], ["O", 0.2741, 0.8138, 0.4341], ["O", 0.5543, 0.8799, 0.506], ["O", 0.348, 0.0586, 0.3923], ["Hf", 0.5325, 0.5857, 0.1971], ["O", 0.7945, 0.1006, 0.5723], ["O", 0.3603, 0.5222, 0.2303], ["O", 0.3231, 0.2781, 0.2929], ["O", 0.6896, 0.82, 0.2782], ["O", 0.0334, 0.6777, 0.4928], ["O", 0.4736, 0.246, 0.1247], ["Al", 0.7206, 0.5767, 0.9803], ["O", 0.1037, 0.2881, 0.8483], ["Hf", 0.2919, 0.67, 0.3143], ["Al", 0.3049, 0.9129, 0.0888], ["Hf", 0.9456, 0.3826, 0.8484], ["O", 0.8781, 0.6064, 0.627], ["O", 0.1717, 0.9789, 0.2395], ["Hf", 0.3677, 0.0064, 0.7828], ["O", 0.926, 0.3877, 0.6676], ["O", 0.1869, 0.4142, 0.6707], ["Al", 0.8626, 0.358, 0.1227], ["O", 0.798, 0.7205, 0.9564], ["Hf", 0.3907, 0.2082, 0.4973], ["Hf", 0.7557, 0.4631, 0.6434], ["O", 0.7406, 0.4284, 0.0492], ["O", 0.8587, 0.6785, 0.3562], ["O", 0.4765, 0.7191, 0.3068], ["O", 0.6868, 0.2899, 0.23], ["Hf", 0.7284, 0.1095, 0.1985], ["O", 0.2265, 0.8904, 0.7156], ["Hf", 0.1647, 0.2191, 0.6796], ["O", 0.5665, 0.6122, 0.922], ["Hf", 0.8499, 0.0892, 0.9551], ["O", 0.4062, 0.9148, 0.9562], ["Hf", 0.4564, 0.7602, 0.8964], ["Hf", 0.05, 0.516, 0.5987], ["O", 0.9867, 0.3966, 0.0297], ["O", 0.7067, 0.6858, 0.5098], ["O", 0.5082, 0.4475, 0.0973], ["O", 0.9779, 0.8751, 0.1494], ["Hf", 0.0165, 0.0606, 0.1971], ["Hf", 0.0956, 0.9132, 0.8438], ["O", 0.748, 0.793, 0.7248], ["O", 0.2567, 0.3551, 0.0471], ["O", 0.7764, 0.972, 0.0791], ["O", 0.8042, 0.5208, 0.8397], ["O", 0.6719, 0.1783, 0.0195], ["Hf", 0.1761, 0.1889, 0.9979], ["O", 0.0225, 0.761, 0.9169], ["O", 0.323, 0.1273, 0.6452], ["O", 0.5743, 0.0625, 0.2716], ["O", 0.56, 0.1681, 0.4982], ["O", 0.8566, 0.0449, 0.3075], ["O", 0.029, 0.0772, 0.0073], ["O", 0.2098, 0.082, 0.8409], ["O", 0.9429, 0.6471, 0.139], ["O", 0.0045, 0.8113, 0.7], ["O", 0.7199, 0.043, 0.8174], ["O", 0.0336, 0.1616, 0.3634], ["Hf", 0.1518, 0.7958, 0.5787], ["Hf", 0.2154, 0.5586, 0.8312], ["Hf", 0.1044, 0.7423, 0.088], ["O", 0.1175, 0.2152, 0.1692], ["O", 0.0314, 0.4359, 0.4406], ["O", 0.4328, 0.375, 0.5346], ["O", 0.9341, 0.9914, 0.8227], ["O", 0.1758, 0.8897, 0.0003], ["O", 0.1945, 0.6364, 0.6634], ["Al", 0.1284, 0.4442, 0.0799], ["Hf", 0.8222, 0.7876, 0.1273], ["Hf", 0.3996, 0.1172, 0.2175], ["Hf", 0.8154, 0.953, 0.6945], ["O", 0.837, 0.2465, 0.8708], ["O", 0.4836, 0.1273, 0.8148], ["O", 0.2891, 0.7545, 0.1364], ["O", 0.8716, 0.4326, 0.262], ["O", 0.609, 0.5431, 0.6983], ["O", 0.16, 0.5758, 0.0058], ["O", 0.4853, 0.8474, 0.7491], ["O", 0.5713, 0.3601, 0.8997], ["O", 0.0303, 0.1288, 0.624], ["O", 0.8704, 0.8876, 0.5256], ["Hf", 0.9977, 0.5713, 0.31], ["Al", 0.6926, 0.2199, 0.5509], ["Al", 0.8743, 0.7276, 0.5135], ["Hf", 0.577, 0.7479, 0.6181], ["O", 0.8774, 0.1962, 0.1231], ["O", 0.7406, 0.3618, 0.4822], ["O", 0.4403, 0.6555, 0.5728], ["O", 0.6446, 0.5328, 0.3256], ["O", 0.1219, 0.6913, 0.267], ["O", 0.6819, 0.2975, 0.6887], ["O", 0.1013, 0.9481, 0.48], ["Al", 0.7341, 0.3997, 0.3306], ["Al", 0.5278, 0.4892, 0.824], ["O", 0.1167, 0.4511, 0.2321], ["O", 0.3021, 0.7042, 0.8695], ["Al", 0.2266, 0.9565, 0.382], ["Hf", 0.1387, 0.3047, 0.3424], ["Hf", 0.8986, 0.6888, 0.8067], ["Hf", 0.6352, 0.2041, 0.837], ["O", 0.2463, 0.5533, 0.4436], ["O", 0.3013, 0.0843, 0.0711], ["O", 0.4106, 0.9334, 0.2058], ["O", 0.2074, 0.2609, 0.5026]]}, "structure_after_r2scan": {"lattice_angstrom": [[11.328, 0.067, -0.228], [0.067, 10.951, 0.174], [-0.228, 0.174, 11.362]], "sites_fractional": [["Hf", 0.3486, 0.5056, 0.6082], ["Al", 0.7232, 0.6721, 0.3843], ["Al", 0.376, 0.3843, 0.1497], ["Al", 0.6042, 0.3308, 0.063], ["Hf", 0.5338, 0.8827, 0.335], ["O", 0.3673, 0.4659, 0.7947], ["O", 0.0335, 0.5423, 0.8085], ["O", 0.5854, 0.7329, 0.083], ["Hf", 0.9602, 0.048, 0.4762], ["O", 0.2973, 0.8212, 0.4162], ["O", 0.5636, 0.8634, 0.5071], ["O", 0.3461, 0.0629, 0.3838], ["Hf", 0.535, 0.6021, 0.1948], ["O", 0.8057, 0.1061, 0.5701], ["O", 0.3683, 0.526, 0.229], ["O", 0.3213, 0.2843, 0.2784], ["O", 0.6922, 0.7985, 0.2846], ["O", 0.0688, 0.6872, 0.5211], ["O", 0.4714, 0.2537, 0.1178], ["Al", 0.7214, 0.558, 0.9454], ["O", 0.1037, 0.2856, 0.8372], ["Hf", 0.2884, 0.6677, 0.3075], ["Al", 0.3009, 0.9179, 0.0865], ["Hf", 0.9461, 0.3744, 0.8339], ["O", 0.8847, 0.6145, 0.6305], ["O", 0.162, 0.9752, 0.2327], ["Hf", 0.3751, 0.996, 0.7908], ["O", 0.9213, 0.3901, 0.6586], ["O", 0.1921, 0.3975, 0.655], ["Al", 0.8668, 0.3585, 0.1144], ["O", 0.7946, 0.7, 0.9622], ["Hf", 0.3946, 0.1981, 0.5015], ["Hf", 0.7426, 0.4792, 0.6274], ["O", 0.7401, 0.437, 0.0497], ["O", 0.8747, 0.6692, 0.4062], ["O", 0.4717, 0.7102, 0.3178], ["O", 0.683, 0.2911, 0.2244], ["Hf", 0.7235, 0.1081, 0.1928], ["O", 0.2301, 0.8759, 0.718], ["Hf", 0.1735, 0.2069, 0.6746], ["O", 0.581, 0.608, 0.8897], ["Hf", 0.8477, 0.0835, 0.9533], ["O", 0.3971, 0.9178, 0.9595], ["Hf", 0.4831, 0.7622, 0.9293], ["Hf", 0.0562, 0.512, 0.6062], ["O", 0.9824, 0.4002, 0.0203], ["O", 0.6743, 0.6326, 0.5228], ["O", 0.5093, 0.4638, 0.0903], ["O", 0.9573, 0.884, 0.1292], ["Hf", 0.0125, 0.0701, 0.1935], ["Hf", 0.0952, 0.9137, 0.831], ["O", 0.7394, 0.7902, 0.7223], ["O", 0.2514, 0.375, 0.0321], ["O", 0.7549, 0.9705, 0.0733], ["O", 0.7965, 0.5132, 0.8173], ["O", 0.6675, 0.1802, 0.0172], ["Hf", 0.1706, 0.1925, 0.9915], ["O", 0.0177, 0.7653, 0.9141], ["O", 0.3298, 0.1123, 0.6435], ["O", 0.5781, 0.0572, 0.2738], ["O", 0.5642, 0.1625, 0.5035], ["O", 0.8593, 0.0424, 0.2996], ["O", 0.0275, 0.0891, 0.0058], ["O", 0.2103, 0.0797, 0.8354], ["O", 0.9153, 0.6537, 0.1629], ["O", 0.9727, 0.8187, 0.6995], ["O", 0.7216, 0.0415, 0.8134], ["O", 0.0368, 0.1607, 0.3553], ["Hf", 0.2245, 0.7672, 0.5739], ["Hf", 0.2239, 0.5526, 0.8627], ["Hf", 0.0939, 0.7566, 0.0923], ["O", 0.1132, 0.2325, 0.1603], ["O", 0.0455, 0.4402, 0.4438], ["O", 0.4229, 0.372, 0.5333], ["O", 0.9355, 0.0001, 0.8221], ["O", 0.17, 0.8949, 0.9941], ["O", 0.2026, 0.6205, 0.694], ["Al", 0.1194, 0.4448, 0.086], ["Hf", 0.8012, 0.7917, 0.1211], ["Hf", 0.4044, 0.1211, 0.2161], ["Hf", 0.8181, 0.9533, 0.6908], ["O", 0.8313, 0.2466, 0.8734], ["O", 0.4822, 0.1293, 0.8168], ["O", 0.2744, 0.7632, 0.1446], ["O", 0.8841, 0.4167, 0.2591], ["O", 0.572, 0.5287, 0.6811], ["O", 0.1422, 0.5891, 0.0217], ["O", 0.4974, 0.8486, 0.7692], ["O", 0.5773, 0.3618, 0.9003], ["O", 0.0383, 0.1155, 0.6237], ["O", 0.8658, 0.8935, 0.5179], ["Hf", 0.9931, 0.5732, 0.3127], ["Al", 0.6971, 0.2227, 0.5495], ["Al", 0.9274, 0.7475, 0.5433], ["Hf", 0.5709, 0.7396, 0.6347], ["O", 0.8723, 0.1946, 0.1176], ["O", 0.7391, 0.3654, 0.4735], ["O", 0.4005, 0.6912, 0.6116], ["O", 0.6756, 0.545, 0.2973], ["O", 0.1118, 0.6995, 0.2739], ["O", 0.6799, 0.3023, 0.6823], ["O", 0.1118, 0.939, 0.4784], ["Al", 0.7439, 0.3972, 0.3207], ["Al", 0.5176, 0.4836, 0.8197], ["O", 0.1232, 0.4633, 0.236], ["O", 0.338, 0.6736, 0.9112], ["Al", 0.2233, 0.9597, 0.3751], ["Hf", 0.1441, 0.3049, 0.3394], ["Hf", 0.899, 0.6847, 0.8073], ["Hf", 0.6345, 0.2049, 0.8318], ["O", 0.2602, 0.5814, 0.4663], ["O", 0.2967, 0.0903, 0.0739], ["O", 0.411, 0.9335, 0.2045], ["O", 0.2114, 0.2446, 0.4949]]}, "run_times": ["r²SCAN and HSE06 on the channel's crystal in our DFT code (8 atoms): 26 s on 16 vCPUs (Intel Xeon).", "melt, quench and vibrations of the glass with PET-MAD, 6 runs (114 atoms): 2,317 to 2,909 s each on 4 vCPUs (AMD EPYC).", "r²SCAN relaxation of the glass in our DFT code, 6 runs (114 atoms): 196 to 564 s each on 16 vCPUs (AMD EPYC, Intel Xeon).", "levels of the glass in our DFT code, once with HSE06 and twice with dielectric-dependent PBE0, 6 runs (114 atoms): 466 to 752 s each on 16 vCPUs (AMD EPYC).", "melt and quench of the insulator on the channel with PET-MAD, 10 runs (218 atoms): 1,031 to 1,303 s each on 16 vCPUs (AMD EPYC).", "r²SCAN relaxation of the stack in our DFT code, 10 runs (218 atoms): 141 to 292 s each on 16 vCPUs (AMD EPYC, Intel Xeon)."]}